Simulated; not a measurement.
{"fragment": "Si3H8", "formula": "Si3H8", "covered_by": "N(CH3)2*, 6 in the cell, or 3.9 a nm²", "face": "TaSi₂(10-12)", "about": "Part of a network of reactions for the thermal atomic layer deposition of TaSi2 on itself. The slab was cut from the crystal at rev-vdW-DF2's lattice (a = 4.800, c = 6.586 Å), and is 7.6 Å thick, with its lowest 52% of atoms held and Si outermost. In rev-vdW-DF2 it had the lowest surface energy of 24 endings of 6 low-index faces that aren't polar, each in its smallest cell, at chemical potentials midway between those of the film's equilibria with its two neighbouring solids. In rev-vdW-DF2's tests of this slab with Cl, CO and an adatom, a finer k-mesh than the energies' moved an energy of adsorption by up to 0.009 eV (0.6%), a wider cell (where the site was the same) by 0.01 eV (0.7%), and more held layers by 0.06 eV (3.8%), where the percentages are of those energies' mean size.", "method": "Plane-wave PAW DFT in our DFT code. rev-vdW-DF2 made the structures and vibrations, from starts that learned potentials proposed, and r²SCAN+rVV10, optB88-vdW and RPBE are single points on those structures. optB88-vdW is close kin to rev-vdW-DF2, so their agreement shows little. RPBE has no dispersion, so it binds large fragments too weakly, to the slab and to each other. A star marks what is adsorbed. Energies are electronic, with no zero-point energy unless they say so. PET-MAD ran with D3 dispersion. The slab is Ta27Si60, with its lowest 45 atoms held, in a cell of 1.53 nm² by 27.5 Å, with a dipole correction. Its k-mesh is 2×2 shifted for structures and 3×3 shifted for energies, which are extrapolated from a Gaussian smearing of 0.2 eV. Each energy had a search for lower electronic states. rev-vdW-DF2's also tested for a magnet, and the other methods have spin only where it found one. In a bond or a structure the slab's atoms are marked (s) and the layer's (l), and z is from the slab's highest atom under the layer alone. Atoms count as bonded within 1.22 times the sum of their covalent radii plus 0.1 Å, and hollows of different stacking aren't told apart. Wavenumbers are with the slab held still, so by the reduced mass the stretch of a bond to one of its atoms is too low, by up to about half where that atom is much the lighter. The layer is held still too, so the stretch of a heavy atom's bond to one of its light atoms can be several times too low. The layer's copies are spectators, and whatever the equation names is added to them. Every structure has that same count, which stay whole on the slab but are arranged anew, and its energy is taken against the layer alone, as its own search arranged it, which needn't be the lowest way. What is added can squeeze the spectators into the rest of a small cell, which can cost more than on a wide face at this coverage. Only a metal atom that is added, bare or in a complex, may bond to spectators, and not if one of its ligands is their like. Any other bond to one counts as another species, and so as another step. Whether such a layer would form, or last at a process's temperature, isn't tested here.", "the_layer_alone_in_rev-vdW-DF2": {"copies_by_their_bonds": {"N to 1 Si and 1 Ta": 3, "N to 1 Si": 3}}, "known_errors": ["Against 9 binding energies of H, O and small molecules on Ru, Rh and Ir, derived from measurements, the mean absolute error was 0.33 eV (29% of the mean size) in rev-vdW-DF2, 0.49 (43%) in r²SCAN+rVV10, 0.33 (29%) in optB88-vdW and 0.29 (25%) in RPBE. In rev-vdW-DF2, all of them were too strong. RPBE's error is mostly that of NH₃ and two alkanes, which it binds too weakly or not at all. In rev-vdW-DF2, 7 differences between them of over 0.2 eV (0.61 on average) were 25% off, and 100% had the right sign. So rev-vdW-DF2 missed our pass mark (0.2 eV and 25%, with differences under 50% off and 85% right in sign). Trends between faces are barely tested. No measured case had a halogen, a precursor or a large ligand, or was on Mo or a compound.", "That check is of clean faces. Among spectators only two values were checked, water's binding among O on Ru and CO's barrier to burning among O on Rh (with 0.44 of a layer, against the measured 0.5), and the mean absolute error was 0.18 eV (20% of the mean size) in rev-vdW-DF2, 0.33 (37%) in r²SCAN+rVV10, 0.18 (21%) in optB88-vdW and 0.27 (30%) in RPBE. These are too few for a pass.", "A lower arrangement may exist. A fragment that is no step's reactant has seldom had such a start.", "Of 161 random states and tops on covered faces, a search twice as long from another seed found one lower by over 0.1 eV for 29 (18%), by 1.12 eV at most, and only a higher one for 25. It found one for 1 of the 2 that had none.", "In 14 random cases with no spin in the narrower cells, VASP's r²SCAN+rVV10 gave the saddles' heights over their two ends within 0.008 eV of this program's on average (1.0% of their mean size), and 0.04 eV at worst."], "search": "The learned potential PET-MAD relaxed 56 starts, and then 32 changes to the lowest. The starts brought the free molecule down onto the layer or into a hole in it, or took its poses from the clean face, so a lower form may lie behind a barrier. One more had DFT's state on the clean face, held while the spectators settled. Some were set aside, as it broke up (7 starts); one of the slab's atoms left its site (2 starts); it bonded to a spectator (2 starts). Another learned potential relaxed the lowest again. DFT relaxed 3 of the proposed structures.", "reaction": "Si3H8(g) → Si3H8*", "its_energy_eV": {"covered": {"rev-vdW-DF2": -0.44, "r²SCAN+rVV10": -0.45, "optB88-vdW": -0.61, "RPBE": 0.4, "range": "1.01 eV, 213% of their mean size (0.17 eV without RPBE)", "signs": "differ, but only by RPBE's"}, "clean": {"rev-vdW-DF2": -1.15, "r²SCAN+rVV10": -1.23, "optB88-vdW": -1.01, "RPBE": -0.08}}, "rise_from_the_clean_face_eV": {"rev-vdW-DF2": 0.71, "r²SCAN+rVV10": 0.78, "optB88-vdW": 0.41, "RPBE": 0.48, "range": "0.37 eV, 62% of their mean size (0.37 eV without RPBE)", "signs": "agree"}, "in_rev-vdW-DF2": {"bonded": "it lies clear of the slab", "bonded_on_the_clean_face": "Si to 1 Si and 2 Ta; H to 1 Ta (×2)", "bonds_to_the_slab_Å": "none, and the nearest contact is 3.54 Å", "own_bonds_Å": {"Si1–H2": 1.49, "Si1–H3": 1.5, "Si1–H4": 1.5, "Si1–Si5": 2.35, "Si5–H6": 1.5, "Si5–H7": 1.5, "Si5–Si8": 2.35, "Si8–H9": 1.49, "Si8–H10": 1.5, "Si8–H11": 1.5}, "bader_charge_e": 0.0, "bader_charges_e": {"Si1": 1.94, "Si5": 1.26, "Si8": 1.94}, "work_function_eV": {"the_layer_alone": 3.4, "with_it": 3.48}, "wavenumbers_cm-1": "29 39 44 49 76 78 125 194 206 319 369 409 438 447 551 571 682 687 837 856 896 914 920 921 926 2122 2130 2133 2137 2146 2148 2155 2159", "to_the_nearest_spectators_Å": ["H9–H(l) 2.28", "Si8–H(l) 2.94", "Si5–H(l) 3.09"], "structure_Å": "Si1 0.00 0.00 4.24; H2 0.37 0.24 2.81; H3 -0.69 1.22 4.77; H4 -0.96 -1.14 4.30; Si5 1.91 -0.47 5.53; H6 2.72 0.78 5.67; H7 1.48 -0.89 6.90; Si8 3.26 -2.15 4.60; H9 3.49 -1.90 3.15; H10 4.58 -2.20 5.30; H11 2.61 -3.49 4.75; H(l) 5.68 -1.86 2.51; H(l) 0.96 -2.85 2.92; H(l) 2.98 1.13 3.12"}, "notes": ["Si3H8* is bound differently on the clean face (Si to 1 Si and 2 Ta; H to 1 Ta (×2)), so the two faces' values are of unlike states."], "doubts": ["Some of these results are doubtful; see the notes after them."], "notes_on_the_results": {"doubts": ["In rev-vdW-DF2 1 of 3 starts of Si3H8* didn't stay as they were. The lowest of those became SiH3SiH2SiH2* + H*, 0.20 eV above the given state, which may be short-lived.", "On PET-MAD 10 of 56 starts of Si3H8* broke up, so it may split where it reaches the slab, as most of those starts put it in a ready hole in the layer. Its state is only the lowest that stayed whole.", "In rev-vdW-DF2 3 of 4 starts of Si3H8* on the clean face didn't stay as they were. The lowest of those became SiH3SiH2* + SiH2* + H*, 0.81 eV below the given state, which may be short-lived.", "On PET-MAD 12 of 48 starts of Si3H8* on the clean face broke up, so it may split as it lands. Its state is only the lowest that stayed whole."]}, "run_times": ["a search for a fragment's layers with the learned potential PET-MAD (195 atoms): 5,855 s on 16 vCPUs (Intel Xeon).", "anneals by molecular dynamics, and relaxations with a learned potential, and not DFT (141 atoms): 106 s on one shared H100.", "relaxations with a learned potential, and not DFT, 2 runs (141 to 152 atoms): 1 s each on one shared H100.", "rev-vdW-DF2 relaxation of a slab in our DFT code, 7 runs (141 to 152 atoms): 194 to 887 s each on 16 vCPUs (AMD EPYC, Intel Xeon).", "rev-vdW-DF2 single point on a slab in our DFT code, with a search for lower electronic states, 5 runs (141 to 152 atoms): 49 to 951 s each on 16 vCPUs (AMD EPYC, Intel Xeon).", "a search for a fragment's poses with the learned potential PET-MAD (98 atoms): 548 s on 16 vCPUs (AMD EPYC).", "a search for a fragment's poses among spectators with the learned potential PET-MAD (152 atoms): 2,236 s on 16 vCPUs (Intel Xeon).", "a search for spectators' places around a held fragment with the learned potential PET-MAD (152 atoms): 265 s on 16 vCPUs (AMD EPYC).", "r²SCAN+rVV10 single point on a slab in our DFT code, with a search for lower electronic states, 3 runs (141 to 152 atoms): 226 to 565 s each on 16 vCPUs (AMD EPYC, Intel Xeon).", "optB88-vdW single point on a slab in our DFT code, with a search for lower electronic states, 3 runs (141 to 152 atoms): 87 to 204 s each on 16 vCPUs (AMD EPYC).", "RPBE single point on a slab in our DFT code, with a search for lower electronic states, 3 runs (141 to 152 atoms): 72 to 222 s each on 16 vCPUs (AMD EPYC, Intel Xeon).", "rev-vdW-DF2 force constants of an adsorbate by finite differences in our DFT code, 2 runs (152 atoms): 779 to 1,678 s each on 16 vCPUs (AMD EPYC, Intel Xeon).", "rev-vdW-DF2 relaxation with a molecule's height held in our DFT code, with the learned potential PET-MAD choosing the steps, 2 runs (152 atoms): 209 to 338 s each on 16 vCPUs (AMD EPYC)."]}